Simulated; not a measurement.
{"formula": "HgPuI3", "space_group": "P-1", "property": "band gap", "method": {"name": "HSE06, without phonons or spin–orbit coupling", "program": "dft", "known_error": "We have no test on such magnets, and in our tests on four magnetic dioxides of actinides HSE06 missed the measured gap by 0.3 eV on average."}, "notes": ["Whether the gap is direct is judged in the zone of the magnetic cell, which is twice as large as the crystal's primitive cell and folds its bands.", "Spin–orbit coupling, which is left out, splits a partly filled f shell, and may change this gap markedly.", "The remaining notes are on the crystal's structure and ground state.", "The crystal's structure is within 0.1 Å of space group C2/m.", "A partly filled 5f shell has several states in r²SCAN, and a calculation can end in one that is up to 0.1 eV per atom above the lowest, with another gap and another ranking of the magnetic orders. An order of the 5f electrons can distort a crystal far more here than it really does: in our tests it strained a cubic one by 3.5%.", "r²SCAN puts the filled 5f levels of plutonium too high and the empty ones too low, so the real gap may be much wider than r²SCAN's, as it was by 1.5 to 2 eV in our tests of three dioxides.", "r²SCAN+rVV10 can choose the wrong magnetic order, or give one to a crystal that really has none."], "caution": "The crystal's structure or ground state is in some doubt; see the notes after the results.", "values": {"band_gap_eV": 1.64, "gap_type": "indirect, but nearly direct", "least_direct_gap_eV": 1.67, "band_gap_with_spin_orbit_eV": null}, "structure": {"cell": {"a": 7.656, "b": 7.689, "c": 9.482, "alpha": 98.02, "beta": 98.14, "gamma": 119.16}, "sites": [["Hg", "2i", 0.2068, 0.2053, 0.4988], ["Pu", "2i", 0.3316, 0.6685, 0.0003], ["I", "2i", 0.0664, 0.7145, 0.2041], ["I", "2i", 0.286, 0.933, 0.7961], ["I", "2i", 0.3795, 0.3796, 0.1761]], "relaxed_in": "r²SCAN+rVV10", "starting_structure": "a calculated one from the Alexandria database"}, "ground_state": {"method": "r²SCAN+rVV10", "program": "dft", "energy_above_hull_meV_per_atom": 109, "band_gap_eV": 0.66, "band_gap_with_spin_orbit_eV": 0.74, "magnetic_order": "antiferromagnetic", "kind_of_order_is_decided_in_this_method": false}, "notes_on_the_results": {"notes": ["HSE06 with spin–orbit coupling isn't set up here for magnets. The change that the coupling makes in r²SCAN+rVV10 would leave a gap of 1.71 eV, but what it does to this partly filled shell there needn't hold in HSE06.", "The remaining notes are on the crystal's structure and ground state.", "The crystal's relaxation began in space group R-3 with 10 atoms in the primitive cell, and didn't keep that symmetry.", "The ground state's moments on plutonium are the spins alone, without the orbital moments that spin–orbit coupling brings. The real moments on plutonium, and their order, may be quite different, or they may vanish.", "The magnetic order is undecided, since the lowest states are too close to rank with confidence.", "The ground state's band edges weren't searched for again with spin–orbit coupling, so its gap with that may be too wide."]}, "run_times": {"this_property": ["HSE06 single point with band energies, 2 runs (20 atoms, 6 k-points, bands at 7 k-points, spin-polarised): 39 to 90 min each on 32 vCPUs (Intel Xeon).", "PBEsol+U single point, 2 runs (20 atoms, 4 k-points, spin-polarised): 69 s to 3.3 min each on 4 vCPUs (Intel Xeon).", "PBEsol+U search for the lowest filling of the orbitals (20 atoms, 4 k-points, spin-polarised, light settings): 18 min on 4 vCPUs (Intel Xeon).", "Together these used 70 vCPU-hours."]}}